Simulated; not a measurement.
{"formula": "BaPt4Bi12", "space_group": "Im-3", "property": "optical response and colour of a metal", "method": {"name": "r²SCAN+rVV10", "program": "dft", "known_error": "In our tests on 21 metals, its reflectance near 633 nm missed the measured one by 4 percentage points in the median, but by 19 to 28 in copper, TiN and AuAl₂, and in an earlier test by 38 in VN."}, "notes": ["The spectrum is that of independent particles, without local fields or spin–orbit coupling. The free electrons' damping isn't calculated, but taken as 0.1 eV. The transitions between bands are smeared by 0.1 eV, and their lifetimes, which would smooth peaks and dips, are left out.", "A reflectance is a flat surface's at normal incidence, and the colour is that of its mirror reflection in daylight. They and ε are means over polarisations. The film is free-standing and has that mean ε, and the sunlight is AM1.5G. The sphere is far smaller than the wavelength, and a value for a range is a mean over photon energy. The dip is the lowest clear local minimum from 390 to 750 nm, and its place is only rough.", "The lowest plasmon is taken as the first energy at which ε₁ rises through zero with an ε₂ under 2, or under 5 if that zero is sharp. The strongest peak of energy loss can lie far higher. Over 8 eV ε₁ often grazes zero, so the plasmon can be many eV wide, and another zero could have counted. Its energy hasn't been tested against measurement."], "values": {"unscreened_plasma_energy_of_free_electrons_eV": 3.7, "lowest_plasmon_eV": 12.4, "interband_onset_eV": null, "reflectance_percent": {"450 nm": 57, "550 nm": 62, "633 nm": 62, "650 nm": 62}, "permittivity_at_633_nm": {"ε1": -6.1, "ε2": 24}, "dip_in_reflectance": {"wavelength_nm": 470, "reflectance_percent": 55}, "interband_ε2": {"0.5 eV": 85, "0.75 eV": 37, "1 eV": 29, "1.25 eV": 37, "1.5 eV": 36, "2 eV": 24, "3 eV": 12, "5 eV": 6.2}, "plasmonic_quality_−ε1/ε2_at_633_nm": 0.25, "colour_CIELAB": {"L*": 82, "a*": 1, "b*": 3, "C*": 3}, "sunlight_absorbed_by_an_opaque_piece_percent": 36, "daylight_through_a_10_nm_film_percent": 21, "absorption_of_a_small_sphere_in_water_um2_per_um3": {"400 to 700 nm": 15, "700 to 1350 nm": 4.3}, "mean_interband_ε2_from_800_to_2500_nm": 40}, "structure": {"cell": {"a": 9.948}, "sites": [["Ba", "2a", 0, 0, 0], ["Pt", "8c", 0.25, 0.25, 0.25], ["Bi", "24g", 0, 0.1597, 0.3403]], "relaxed_in": "r²SCAN+rVV10", "starting_structure": "a calculated one from the Alexandria database"}, "ground_state": {"method": "r²SCAN+rVV10", "program": "dft", "energy_above_hull_meV_per_atom": 33, "magnetic_order": "none"}, "notes_on_the_results": {"notes": ["The mean ε₁ first rises through zero at 1.08 eV, but with an ε₂ of 30 that is too damped to count as a plasmon. The lowest zero that is sharp, or has little loss, is the plasmon at 12.40 eV.", "Up to 8 eV, the mean ε₂ of the transitions between bands has a local peak of 41 at 1.4 eV. It is already over 1 at 0.3 eV, the lowest energy that is looked at, so no onset is given. A clear window, in which it stays under 1 just above the plasmon, is looked for only where the plasmon lies under 5 eV.", "The absorption of a small sphere of it in water has no strong, clear peak between 0.5 and 5 eV, but rises to 85 μm² per μm³ by 5 eV. The sphere's plasmon needs ε₁ near −3.5 and a small ε₂."]}, "run_times": {"this_property": ["r²SCAN+rVV10 single point with independent-particle optics (17 atoms, 5×5×5 k-mesh, 291 bands, k·p interpolation between the k-points): 2.6 min on 4 vCPUs (AMD EPYC)."]}}